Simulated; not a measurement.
{"formula": "Au7P10I", "space_group": "P-31m", "property": "phonon spectrum", "method": {"name": "harmonic phonons by finite displacements in r²SCAN", "program": "The DFT code for the forces and phonopy 4.13 for the interpolation, with our own scripts for the force constants and sums", "known_error": "In our tests of r²SCAN on insulators without moments, the highest optical frequency at Γ, without any longitudinal shift, was typically 1.3% from the measured one (91 crystals) and the entropy at 298 K 1.2% (62), with nine in ten within about 6 and 4%, but one soft polar mode was 30% too low."}, "notes": ["The force constants are from frozen waves at 4 distinct wavevectors, on a superlattice that is at least 12 Å across.", "The LO–TO splitting is from Born charges and ε∞ found by perturbation theory with r²SCAN.", "The sums over the modes are given whether or not the crystal survives to each temperature, and leave out anharmonicity and thermal expansion.", "An instability between the calculated wavevectors could be missed, as could a weak one to a uniform strain.", "The Debye temperature is that of a Debye spectrum with the same mean frequency, and can lie far from the usual one, which rests on the sound waves.", "The dispersion's lines are in the reciprocal axes of the conventional cell, and run from Γ up to the wave that doubles the primitive cell. A point with * is interpolated, which is least sure for the lowest branches, and can make a real mode imaginary. At ζ = 0 the longitudinal modes have their shift for that direction.", "The values leave out spin–orbit coupling.", "The remaining notes are on the crystal's structure and ground state.", "With spin–orbit coupling a gap in r²SCAN is usually too narrow, so it needn't be nearer the real one than the gap without."], "caution": "The crystal's structure or ground state is in some doubt; see the notes after the results.", "values": {"has_imaginary_modes": false, "highest_frequency_cm-1": 523, "optical_frequencies_at_gamma_cm-1": [34, 34, 38, 38, 42, 48, 48, 55, 55, 59, 65, 65, 72, 74, 74, 87, 95, 95, 95, 96, 122, 141, 141, 158, 158, 256, 256, 267, 267, 277, 290, 294, 332, 365, 365, 371, 371, 374, 375, 417, 417, 424, 424, 444, 456, 456, 464, 464, 467, 501, 523], "frequencies_at_zone_boundary_cm-1": {"A": [22, 22, 28, 28, 30, 30, 40, 40, 46, 50, 64, 64, 65, 66, 66, 73, 73, 81, 88, 97, 97, 97, 100, 102, 150, 150, 150, 150, 255, 255, 267, 267, 278, 289, 311, 312, 365, 365, 370, 370, 372, 376, 419, 419, 422, 422, 449, 459, 459, 461, 461, 465, 509, 517], "L": [27, 35, 36, 39, 40, 43, 46, 50, 52, 59, 61, 62, 62, 72, 73, 75, 79, 80, 91, 97, 97, 99, 100, 103, 169, 170, 200, 201, 226, 232, 255, 264, 276, 283, 298, 301, 357, 357, 359, 366, 385, 388, 433, 435, 444, 448, 450, 450, 454, 458, 469, 470, 484, 485], "M": [31, 36, 39, 39, 41, 42, 50, 50, 50, 53, 58, 60, 66, 66, 69, 75, 78, 80, 83, 85, 93, 96, 110, 114, 160, 178, 193, 209, 223, 236, 258, 263, 272, 286, 288, 317, 355, 358, 362, 365, 382, 391, 431, 436, 440, 446, 449, 452, 457, 459, 464, 467, 487, 491]}, "dispersion_cm-1": {"(ζ, 0, 0)": {"ζ = 0": [0, 0, 0, 34, 34, 38, 42, 43, 48, 48, 55, 56, 59, 65, 65, 72, 74, 74, 87, 95, 95, 95, 96, 122, 141, 141, 158, 158, 256, 256, 267, 267, 277, 290, 294, 332, 365, 365, 371, 371, 374, 375, 417, 417, 424, 424, 444, 456, 456, 464, 464, 467, 501, 523], "ζ = 1/4*": [22, 31, 33, 36, 40, 41, 44, 47, 51, 53, 62, 63, 65, 66, 67, 74, 78, 79, 83, 86, 94, 97, 103, 120, 150, 160, 168, 181, 241, 250, 256, 265, 276, 290, 290, 325, 358, 359, 366, 368, 382, 385, 425, 427, 431, 437, 452, 453, 454, 461, 463, 474, 485, 510], "ζ = 1/2": [31, 36, 39, 39, 41, 42, 50, 50, 50, 53, 58, 60, 66, 66, 69, 75, 78, 80, 83, 85, 93, 96, 110, 114, 160, 178, 193, 209, 223, 236, 258, 263, 272, 286, 288, 317, 355, 358, 362, 365, 382, 391, 431, 436, 440, 446, 449, 452, 457, 459, 464, 467, 487, 491]}, "(ζ, ζ, 0)": {"ζ = 0": [0, 0, 0, 34, 34, 38, 42, 43, 48, 48, 55, 56, 59, 65, 65, 72, 74, 74, 87, 95, 95, 95, 96, 122, 141, 141, 158, 158, 256, 256, 267, 267, 277, 290, 294, 332, 365, 365, 371, 371, 374, 375, 417, 417, 424, 424, 444, 456, 456, 464, 464, 467, 501, 523], "ζ = 1/3*": [35, 36, 36, 40, 43, 45, 45, 52, 52, 52, 59, 59, 59, 68, 72, 72, 76, 76, 84, 84, 91, 98, 112, 112, 156, 176, 209, 209, 221, 221, 264, 278, 278, 279, 303, 303, 359, 359, 366, 366, 373, 383, 440, 441, 441, 447, 449, 449, 449, 457, 468, 468, 487, 487], "ζ = 1/2": [31, 36, 39, 39, 41, 42, 50, 50, 50, 53, 58, 60, 66, 66, 69, 75, 78, 80, 83, 85, 93, 96, 110, 114, 160, 178, 193, 209, 223, 236, 258, 263, 272, 286, 288, 317, 355, 358, 362, 365, 382, 391, 431, 436, 440, 446, 449, 452, 457, 459, 464, 467, 487, 491]}, "(0, 0, ζ)": {"ζ = 0": [0, 0, 0, 34, 34, 38, 38, 42, 48, 48, 55, 55, 59, 65, 65, 73, 74, 74, 87, 95, 95, 95, 99, 122, 141, 141, 158, 158, 256, 256, 267, 267, 278, 290, 294, 332, 365, 365, 371, 371, 374, 375, 417, 417, 424, 424, 444, 456, 456, 464, 464, 467, 502, 523], "ζ = 1/4*": [12, 12, 32, 32, 36, 36, 37, 41, 41, 50, 56, 61, 61, 65, 65, 74, 74, 76, 83, 96, 96, 99, 99, 115, 144, 144, 156, 156, 256, 256, 267, 267, 278, 289, 299, 326, 365, 365, 371, 371, 373, 376, 418, 418, 424, 424, 446, 457, 457, 463, 463, 466, 505, 521], "ζ = 1/2": [22, 22, 28, 28, 30, 30, 40, 40, 46, 50, 64, 64, 65, 66, 66, 73, 73, 81, 88, 97, 97, 97, 100, 102, 150, 150, 150, 150, 255, 255, 267, 267, 278, 289, 311, 312, 365, 365, 370, 370, 372, 376, 419, 419, 422, 422, 449, 459, 459, 461, 461, 465, 509, 517]}}, "density_of_states": {"bin_width_cm-1": 40, "percent_of_modes": [8, 25, 11, 2, 4, 4, 7, 5, 3, 8, 5, 13, 3, 0]}, "mean_frequency_cm-1": 224, "mean_frequency_by_element_cm-1": {"Au": 76, "P": 344, "I": 60}, "debye_temperature_of_the_mean_frequency_K": 430, "widest_gap_cm-1": 26, "branch_groups": [{"branches": 24, "range_cm-1": [0, 122], "kinetic_energy_percent": {"Au": 83, "I": 12}}, {"branches": 12, "range_cm-1": [141, 332], "kinetic_energy_percent": {"P": 93}}, {"branches": 6, "range_cm-1": [355, 391], "kinetic_energy_percent": {"P": 96}}, {"branches": 12, "range_cm-1": [417, 523], "kinetic_energy_percent": {"P": 100}}], "zero_point_energy_meV_per_atom": 41.7, "vibrational_free_energy_meV_per_atom": {"50 K": 40, "100 K": 35, "200 K": 14, "298 K": -16, "600 K": -150, "1000 K": -385}, "vibrational_entropy_J_per_K_mol_atoms": {"50 K": 6.7, "100 K": 14.2, "200 K": 25.5, "298 K": 33.7, "600 K": 49.9, "1000 K": 62.4}, "isochoric_heat_capacity_J_per_K_mol_atoms": {"50 K": 8.7, "100 K": 13.3, "200 K": 19.2, "298 K": 21.8, "600 K": 24.1, "1000 K": 24.6}, "isochoric_specific_heat_at_298_K_J_per_g_K": 0.216, "mean_on_site_force_constant_N_per_m": {"Au": 104, "P": 240, "I": 32}, "rms_displacement_along_one_axis_at_298_K_Å": {"Au": 0.113, "P": 0.079, "I": 0.154}, "rms_displacement_along_one_axis_at_0_K_Å": {"Au": 0.038, "P": 0.045, "I": 0.051}, "rms_displacement_by_axis_at_298_K_Å": {"Au": {"c": 0.096, "perpendicular to c": 0.121}, "P": {"c": 0.078, "perpendicular to c": 0.079}, "I": {"c": 0.095, "perpendicular to c": 0.177}}}, "structure": {"cell": {"a": 6.236, "c": 11.148}, "sites": [["Au", "2c", "1/3", "2/3", 0], ["Au", "2e", 0, 0, 0.2782], ["Au", "3g", 0.5, 0, 0.5], ["P", "4h", "1/3", "2/3", 0.2079], ["P", "6k", 0.375, 0, 0.301], ["I", "1a", 0, 0, 0]], "relaxed_in": "r²SCAN", "starting_structure": "a measured one from the Crystallography Open Database"}, "ground_state": {"method": "r²SCAN", "program": "dft", "energy_above_hull_meV_per_atom": 0, "magnetic_order": "none"}, "notes_on_the_results": {"notes": ["The optical frequencies at Γ are without the shift of the longitudinal modes, which takes none above the highest.", "The zone's boundary is listed only where a wave doubles the cell. The softest mode there has 80% of its kinetic energy on Au and 20% on P, and moves the atoms mostly perpendicular to c.", "The remaining notes are on the crystal's structure and ground state.", "In our tests on compounds of Rh, Ir, Pd, Pt or Au with oxygen or a halogen, so narrow a gap in r²SCAN was typically 45 to 65% narrower than HSE06's, which may itself be too wide."]}, "run_times": {"this_property": ["r²SCAN single point (18 atoms, 192 k-points): 41 s on 4 vCPUs (AMD EPYC).", "r²SCAN single point, 55 runs: from 23 s (18 atoms, 192 k-points) to 1.9 min (36 atoms, 96 k-points) on 16 vCPUs, summing to 60 min.", "r²SCAN DFPT permittivity and Born charges with their ground state (18 atoms, 75 k-points, 196-point k-mesh for the density and further k-points of its own for the field's response): 2.3 min on 16 vCPUs (AMD EPYC).", "phonopy, phonon spectrum and thermal properties from given force constants (18 atoms): 9 s on 4 vCPUs (Intel Xeon).", "phonopy, phonon density of states from given force constants (18 atoms): 4 s on 4 vCPUs (Intel Xeon).", "phonopy, phonon dispersion from given force constants (18 atoms): 2 s on 4 vCPUs (Intel Xeon).", "Together these used 17 vCPU-hours."]}}